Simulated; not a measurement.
{"material": "amorphous SiO₂/largely crystalline HfO₂ with an oxide layer of 50% Tc and 50% Yb", "family": "dipole layers between amorphous silica and largely crystalline hafnia", "design": {"dopant": "Tc", "codopant": "Yb", "share": 50}, "added_cations_1e14_per_cm2": {"Tc": 3.63, "Yb": 3.63}, "method": "Learned potentials made this structure. NEP89 quenched the two films, and PET-MAD relaxed them, and then, with every mass set to 25 u, melted the middle of the stack at 5000 K, held it at 3200 K for 4.5 ps, cooled it to 1400 K in 9 ps and then to 100 K, and relaxed it. r²SCAN in VASP at 420 eV (PAW, Γ point, dipole correction) then relaxed it for up to 12 steps, towards 0.12 eV/Å. Atoms tagged 0 stayed where the potentials put them, and those tagged 2 moved as one body. A threshold shift is the vacuum step of a blank, which is the same stack with a layer of HfO₂, less this stack's. The learned potential is poor for open 4f shells, so it melted Lu in place of Yb, and only the DFT relaxation tells the two apart. There Yb is trivalent, with its 4f electrons held in the core, so their levels are left out of the gap. In trials with Tc alone, no chain of bonds joined the silica to the hafnia in 8 of 11 cells. The shift of such a cell is that of two separate faces with the oxide between them, and not of a bonded gate stack. Our DFT code has no PAW file of Eu, Gd or Yb with 4f in the core, so VASP calculated these cells. The undoped ones are our DFT code's.", "check_against_measurements": "This method missed its check: for six elements, differences between mean shifts were 0.32 V off, where 0.25 was allowed and predicting no change gives 0.44. That supports a large change's direction, and not its size. The other quantities are unchecked. No measured shift was compared for Tc. No measured shift was compared for Yb.", "limits": "There is no silicon channel, gate metal or fixed charge, and the layer was put at the interface by hand. The potentials have no explicit long-range electrostatics. PET-MAD's energies favour large dipoles more than r²SCAN's do, so it probably exaggerates differences between layers. The slab's free faces can set its gap. The melt's height is fixed by an assumed volume for each oxide, which the added thickness mostly repeats.", "note": "This is one small glass. Its step scatters from glass to glass by 0.6 to 1.2 V, depending on the layer, so only the mean of many is a prediction. A state's shares are of its weight inside VASP's PAW spheres, and another division would give other shares.", "zero_of_the_shifts": "The blank only adds HfO₂ to HfO₂, which should shift nothing, yet its vacuum step lies 0.26 ± 0.05 V from that of the stack with no layer, for an unknown cause. So the zero of these shifts is unsure by about that much, and those from the blank were mostly more negative than the measured ones.", "r2SCAN": {"vacuum_step_hafnia_less_silica_eV": -2.292, "slab_gap_eV": 1.395, "highest_filled_state_shares": {"O": 0.97, "Si": 0.01, "Hf": 0.0, "Tc": 0.0, "Yb": 0.02}, "lowest_empty_state_shares": {"O": 0.34, "Si": 0.0, "Hf": 0.01, "Tc": 0.6, "Yb": 0.04}, "threshold_shift_V": 0.669, "largest_force_left_eV_per_angstrom": 0.39, "dopants": {"Tc": {"effective_coordination_number": 3.94, "oxygen_bond_angstrom": 1.723, "share_of_its_oxygens_on_Si": 0.06, "share_of_its_oxygens_on_Hf": 0.35}, "Yb": {"effective_coordination_number": 4.66, "oxygen_bond_angstrom": 2.148, "share_of_its_oxygens_on_Si": 0.27, "share_of_its_oxygens_on_Hf": 0.59}}, "Si_O_Si_bridges": 44, "oxygens_on_one_Si": 8, "O_O_bonds": 0}, "structure_from_the_learned_potentials": {"cell_angstrom": [10.5, 10.5, 31.0], "elements": "O Si O Si O O O Si Si Si Si O O O O O O O Si O O O O O O O O Si Si O O O Si Si Si Si O O O O O Si O Si Si O O Si O O O Si Si Si O O Si O O O O O O O O O O Si Si O O Si O O O O Hf O Hf O Hf O O O O O O O Hf O O O O Hf O Hf Hf Hf Hf Hf O O O O O O O O Hf Hf O O O O O O O O Hf Hf O O Hf O Hf O O Hf O Hf O Hf O O Hf O Hf O Hf Hf O Hf O O O O O Tc Yb O O O O O O O Tc Tc Yb O Yb O Tc O O O O O Yb O O O", "tags": "1110001101110111100011001101110100101100111100011110000000010000010000011221121111111212211212212211222212111121112221121222222221121121221211221111111111111111111111111111", "positions_angstrom": [[5.55, 7.28, 12.057], [1.911, 2.039, 11.924], [6.223, 2.844, 9.642], [8.991, 2.382, 6.541], [5.299, 9.043, 7.44], [9.316, 6.219, 5.455], [1.751, 10.093, 10.288], [9.235, 2.371, 11.677], [4.609, 7.704, 8.023], [2.229, 4.875, 11.607], [5.902, 4.314, 10.296], [0.355, 2.208, 11.459], [9.418, 9.768, 7.802], [0.726, 8.689, 12.372], [7.105, 5.389, 9.94], [3.23, 6.13, 11.692], [4.529, 4.949, 9.667], [3.86, 3.095, 8.328], [1.38, 1.75, 6.9], [6.755, 5.609, 5.447], [2.425, 3.497, 12.506], [4.408, 7.689, 9.656], [10.026, 8.776, 5.454], [5.055, 3.831, 6.188], [5.895, 4.304, 11.889], [8.432, 1.688, 10.4], [8.08, 2.36, 7.894], [4.16, 7.449, 11.287], [9.81, 5.372, 11.417], [7.59, 1.712, 15.638], [10.437, 7.407, 7.652], [8.988, 4.024, 11.78], [5.292, 5.45, 6.121], [2.692, 6.386, 6.472], [2.587, 0.77, 9.55], [8.342, 5.941, 9.08], [7.813, 4.23, 14.383], [9.742, 5.558, 9.811], [0.071, 2.704, 6.813], [8.96, 0.892, 5.836], [2.042, 4.427, 10.036], [1.962, 9.622, 11.848], [0.772, 5.418, 12.045], [9.727, 8.337, 11.783], [9.948, 10.167, 6.304], [8.339, 5.241, 7.64], [8.464, 3.611, 5.622], [7.335, 1.748, 9.189], [9.105, 6.746, 12.039], [3.324, 8.745, 11.877], [8.761, 1.712, 13.035], [4.161, 2.634, 6.806], [5.199, 0.071, 7.955], [8.218, 5.172, 6.021], [0.951, 0.298, 6.301], [2.693, 2.35, 6.134], [10.4, 7.28, 6.021], [2.547, 5.174, 7.565], [3.906, 0.121, 8.933], [10.041, 8.592, 10.189], [8.208, 7.57, 8.921], [5.4, 6.366, 7.488], [3.919, 6.022, 5.437], [6.625, 0.3, 8.662], [1.715, 1.569, 8.463], [2.946, 1.851, 10.686], [4.995, 1.237, 6.829], [9.597, 8.398, 8.652], [3.162, 4.442, 8.892], [3.12, 7.67, 7.366], [1.366, 6.71, 5.62], [3.158, 5.031, 18.424], [7.687, 7.41, 20.329], [1.69, 9.659, 25.558], [1.691, 6.161, 25.563], [7.727, 0.695, 19.678], [9.121, 4.266, 21.378], [1.688, 2.658, 25.559], [6.203, 6.191, 19.796], [5.049, 7.953, 19.944], [3.871, 0.941, 21.34], [9.952, 6.123, 21.817], [0.006, 2.75, 21.866], [4.892, 5.507, 14.446], [7.929, 2.586, 21.542], [4.095, 4.411, 23.549], [5.551, 10.336, 14.211], [9.344, 4.417, 23.548], [2.841, 7.91, 25.134], [5.158, 9.651, 21.95], [7.342, 4.562, 20.174], [9.348, 7.909, 23.549], [6.187, 6.502, 17.761], [2.837, 0.909, 25.131], [6.616, 0.912, 23.746], [7.388, 0.538, 17.532], [0.255, 9.659, 24.029], [5.506, 6.161, 24.033], [1.168, 9.86, 19.997], [9.288, 8.006, 21.434], [9.341, 0.916, 23.546], [1.37, 4.411, 23.744], [9.381, 9.663, 25.497], [9.379, 2.663, 25.499], [4.297, 7.641, 16.03], [9.383, 6.161, 25.505], [5.324, 6.079, 21.839], [6.804, 6.786, 15.323], [7.687, 7.801, 16.936], [6.616, 2.465, 20.044], [6.62, 4.412, 23.743], [10.308, 4.265, 19.754], [0.077, 9.668, 21.849], [8.97, 3.975, 16.812], [4.091, 0.91, 23.549], [6.942, 6.16, 25.562], [4.132, 9.662, 25.507], [0.063, 8.101, 19.837], [3.798, 4.525, 21.521], [8.086, 0.911, 25.131], [5.175, 2.744, 21.687], [4.132, 6.158, 25.502], [8.091, 7.91, 25.133], [1.375, 7.91, 23.743], [2.837, 4.408, 25.133], [6.939, 2.663, 25.56], [6.622, 7.909, 23.745], [5.502, 2.662, 24.033], [6.941, 9.659, 25.56], [6.494, 9.508, 20.306], [4.285, 2.143, 15.082], [5.503, 9.66, 24.034], [7.05, 9.154, 18.35], [2.65, 2.866, 21.508], [0.252, 2.661, 24.03], [9.338, 6.974, 17.381], [8.089, 4.411, 25.132], [1.366, 0.91, 23.742], [3.828, 7.81, 21.511], [0.254, 6.162, 24.033], [2.689, 6.165, 21.494], [1.22, 2.666, 20.086], [4.097, 7.916, 23.552], [4.129, 2.66, 25.501], [2.497, 0.987, 19.856], [8.642, 9.198, 12.548], [4.424, 4.95, 19.54], [0.531, 0.374, 16.655], [8.289, 0.012, 14.064], [1.23, 9.731, 17.813], [5.387, 0.352, 16.94], [2.024, 0.569, 12.696], [3.92, 5.148, 16.969], [2.329, 3.691, 18.734], [6.961, 2.459, 18.077], [6.19, 4.254, 16.425], [4.511, 0.511, 15.409], [5.118, 6.19, 16.007], [0.153, 6.231, 18.807], [2.196, 6.302, 18.504], [9.116, 0.857, 21.417], [0.032, 1.005, 19.823], [7.627, 3.492, 15.918], [5.305, 0.78, 19.985], [7.935, 9.55, 21.679], [2.981, 10.266, 15.54], [2.704, 9.432, 21.232], [7.918, 9.57, 15.996], [6.694, 5.856, 12.952], [1.383, 1.814, 16.599], [0.039, 10.335, 15.098], [9.51, 0.789, 17.376]]}, "structure_after_r2SCAN": {"cell_angstrom": [10.5, 10.5, 31.0], "elements": "O Si O Si O O O Si Si Si Si O O O O O O O Si O O O O O O O O Si Si O O O Si Si Si Si O O O O O Si O Si Si O O Si O O O Si Si Si O O Si O O O O O O O O O O Si Si O O Si O O O O Hf O Hf O Hf O O O O O O O Hf O O O O Hf O Hf Hf Hf Hf Hf O O O O O O O O Hf Hf O O O O O O O O Hf Hf O O Hf O Hf O O Hf O Hf O Hf O O Hf O Hf O Hf Hf O Hf O O O O O Tc Yb O O O O O O O Tc Tc Yb O Yb O Tc O O O O O Yb O O O", "tags": "1110001101110111100011001101110100101100111100011110000000010000010000011221121111111212211212212211222212111121112221121222222221121121221211221111111111111111111111111111", "positions_angstrom": [[5.544, 7.364, 12.016], [1.924, 2.07, 11.91], [6.24, 2.849, 9.651], [8.991, 2.382, 6.541], [5.299, 9.043, 7.44], [9.316, 6.219, 5.455], [1.732, 10.123, 10.295], [9.264, 2.38, 11.641], [4.609, 7.704, 8.023], [2.242, 4.901, 11.602], [5.9, 4.313, 10.295], [0.378, 2.233, 11.42], [9.418, 9.768, 7.802], [0.676, 8.745, 12.385], [7.114, 5.409, 9.982], [3.229, 6.166, 11.67], [4.534, 4.951, 9.66], [3.86, 3.095, 8.328], [1.38, 1.75, 6.9], [6.755, 5.609, 5.447], [2.435, 3.524, 12.496], [4.388, 7.709, 9.648], [10.026, 8.776, 5.454], [5.055, 3.831, 6.188], [5.894, 4.331, 11.891], [8.441, 1.674, 10.394], [8.08, 2.36, 7.894], [4.136, 7.497, 11.27], [9.834, 5.38, 11.397], [7.435, 1.874, 15.386], [10.437, 7.407, 7.652], [9.012, 4.028, 11.736], [5.292, 5.45, 6.121], [2.692, 6.386, 6.472], [2.592, 0.779, 9.548], [8.342, 5.941, 9.08], [7.929, 4.404, 14.262], [9.753, 5.575, 9.797], [0.071, 2.704, 6.813], [8.96, 0.892, 5.836], [2.047, 4.435, 10.041], [1.929, 9.656, 11.854], [0.784, 5.446, 12.042], [9.709, 8.356, 11.756], [9.948, 10.167, 6.304], [8.339, 5.241, 7.64], [8.464, 3.611, 5.622], [7.34, 1.742, 9.182], [9.11, 6.75, 12.023], [3.288, 8.772, 11.883], [8.804, 1.737, 13.013], [4.161, 2.634, 6.806], [5.199, 0.071, 7.955], [8.218, 5.172, 6.021], [0.951, 0.298, 6.301], [2.693, 2.35, 6.134], [10.4, 7.28, 6.021], [2.547, 5.174, 7.565], [3.906, 0.121, 8.933], [10.07, 8.575, 10.177], [8.208, 7.57, 8.921], [5.4, 6.366, 7.488], [3.919, 6.022, 5.437], [6.625, 0.3, 8.662], [1.715, 1.569, 8.463], [2.97, 1.859, 10.684], [4.995, 1.237, 6.829], [9.597, 8.398, 8.652], [3.162, 4.442, 8.892], [3.12, 7.67, 7.366], [1.366, 6.71, 5.62], [3.004, 5.072, 18.11], [7.526, 7.489, 20.006], [1.483, 9.754, 25.227], [1.484, 6.256, 25.231], [7.533, 0.814, 19.383], [8.946, 4.364, 21.058], [1.481, 2.753, 25.228], [6.03, 6.295, 19.487], [4.897, 8.051, 19.65], [3.698, 1.03, 21.026], [9.758, 6.219, 21.504], [-0.179, 2.845, 21.548], [4.751, 5.556, 14.179], [7.752, 2.693, 21.226], [3.888, 4.506, 23.218], [5.636, 10.56, 13.801], [9.138, 4.512, 23.217], [2.634, 8.005, 24.803], [4.975, 9.755, 21.63], [7.168, 4.671, 19.879], [9.141, 8.004, 23.218], [6.032, 6.64, 17.483], [2.63, 1.004, 24.8], [6.409, 1.007, 23.414], [7.264, 0.666, 17.259], [0.048, 9.754, 23.698], [5.299, 6.256, 23.702], [0.987, 9.945, 19.708], [9.111, 8.095, 21.104], [9.134, 1.01, 23.215], [1.163, 4.506, 23.413], [9.174, 9.758, 25.166], [9.172, 2.758, 25.168], [4.094, 7.644, 15.739], [9.176, 6.256, 25.173], [5.128, 6.181, 21.528], [6.654, 6.906, 15.045], [7.505, 7.929, 16.652], [6.431, 2.583, 19.75], [6.413, 4.507, 23.412], [10.155, 4.364, 19.462], [-0.103, 9.764, 21.53], [8.908, 3.999, 16.732], [3.884, 1.005, 23.218], [6.735, 6.255, 25.231], [3.925, 9.757, 25.175], [-0.097, 8.181, 19.534], [3.615, 4.62, 21.203], [7.88, 1.006, 24.799], [4.988, 2.837, 21.384], [3.925, 6.253, 25.171], [7.884, 8.005, 24.802], [1.168, 8.005, 23.412], [2.63, 4.503, 24.802], [6.732, 2.758, 25.229], [6.415, 8.004, 23.414], [5.295, 2.757, 23.701], [6.734, 9.754, 25.228], [6.312, 9.619, 19.994], [4.071, 2.2, 14.722], [5.296, 9.755, 23.702], [6.885, 9.29, 18.055], [2.468, 2.987, 21.184], [0.045, 2.756, 23.698], [9.139, 7.098, 17.109], [7.882, 4.506, 24.801], [1.159, 1.005, 23.411], [3.654, 7.896, 21.19], [0.047, 6.257, 23.702], [2.516, 6.259, 21.15], [1.038, 2.753, 19.784], [3.89, 8.011, 23.22], [3.922, 2.755, 25.17], [2.308, 1.078, 19.588], [8.531, 9.189, 12.41], [4.262, 5.024, 19.236], [0.335, 0.401, 16.372], [7.868, 0.071, 13.753], [1.067, 9.81, 17.549], [5.283, 0.466, 16.567], [2.018, 0.606, 12.69], [3.816, 5.161, 16.68], [2.172, 3.731, 18.42], [6.776, 2.571, 17.787], [6.157, 4.419, 16.156], [4.489, 0.603, 15.003], [4.968, 6.23, 15.713], [-0.003, 6.317, 18.474], [2.042, 6.347, 18.153], [8.932, 0.958, 21.089], [-0.138, 1.094, 19.506], [7.604, 3.621, 15.743], [5.119, 0.885, 19.674], [7.764, 9.64, 21.341], [3.092, 10.176, 15.077], [2.537, 9.503, 20.897], [7.768, 9.698, 15.727], [6.792, 5.955, 12.766], [1.3, 1.736, 16.09], [-0.085, 10.145, 14.922], [9.351, 0.971, 17.069]]}, "run_times": ["melt and quench of 2 cells with the learned potential PET-MAD, 64 runs (172 atoms): 3,918 to 6,129 s each on 4 vCPUs (AMD EPYC).", "r²SCAN relaxation in VASP, 125 runs (172 atoms): 1,512 to 23,569 s each on 16 vCPUs (AMD EPYC, Intel Xeon).", "HSE06 single point in VASP, 4 runs (172 atoms): 1,584 to 2,868 s each on 16 vCPUs (AMD EPYC).", "r²SCAN relaxation in VASP, with no result as it passed its time limit, 2 runs: 24,004 s each on 16 vCPUs (AMD EPYC)."]}